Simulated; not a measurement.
{"formula": "La4GeS3", "space_group": "I4/mmm", "property": "relaxed structure and formation energy", "method": {"name": "r²SCAN+rVV10", "program": "dft", "known_error": "On compounds with a large volume per atom in our tests, it missed measured formation enthalpies by 0.06 eV per atom and volumes by 1.7% on average. Its competing phases and elements may have used any of our builds. Put on one zero, their energies agreed within 0.13 meV per atom in nine of ten, but about one magnetic run in fifty ended in another state."}, "notes": ["A learned potential took the relaxation's first steps, and DFT finished it. No distortion of lower symmetry was looked for, except any that an order of spins or orbitals brings, so the crystal may be unstable against one.", "The hull is built from a list of measured and predicted phases of these elements, in the same method. Most of those were relaxed by a learned potential and then loosely by DFT, which in a few left the potential's cell as it was.", "The states at the Fermi level are averaged over about 0.1 eV.", "A label such as La1 counts that element's sites, in the structure's order.", "The formation energy is relative to double hcp La, diamond Ge and orthorhombic S₈."], "caution": "Some of these results are doubtful; see the notes after them.", "structure": {"cell": {"a": 5.969, "c": 11.965}, "sites": [["La", "4c", 0, 0.5, 0], ["La", "4e", 0, 0, 0.2512], ["Ge", "2a", 0, 0, 0], ["S", "2b", 0, 0, 0.5], ["S", "4d", 0, 0.5, 0.25]], "relaxed_in": "r²SCAN+rVV10", "before_relaxation": {"source": "a calculated one, made by putting other elements into a structure from the Materials Project or the Crystallography Open Database and relaxing it with the learned potential PET-OMat", "space_group": "I4/mmm", "cell": {"a": 5.983, "c": 11.983}, "sites": [["La", "4c", 0, 0.5, 0], ["La", "4e", 0, 0, 0.2524], ["Ge", "2a", 0, 0, 0], ["S", "2b", 0, 0, 0.5], ["S", "4d", 0, 0.5, 0.25]]}}, "values": {"formation_energy_eV_per_atom": -2.141, "energy_above_hull_meV_per_atom": 0, "cohesive_energy_eV_per_atom": 5.92, "band_gap_eV": 0.0, "states_at_fermi_level_per_eV_per_atom": 0.37, "unenhanced_sommerfeld_coefficient_mJ_per_K2_per_mol_of_atoms": 0.88, "density_g_per_cm3": 5.64, "volume_Å3_per_atom": 26.64, "magnetic_order": "none", "dimensions_of_bonding": 3, "is_polar": false, "nearest_neighbours_Å": {"La–Ge": 2.98, "La–S": 2.98}, "neighbours": {"La1": "2 Ge at 2.98 Å and 4 S (2 at 2.98 and 2 at 2.99 Å)", "La2": "5 S at 2.98 Å and 1 Ge at 3.01 Å", "Ge": "6 La (4 at 2.98 and 2 at 3.01 Å) [octahedron]", "S1": "6 La at 2.98 Å", "S2": "6 La (4 at 2.98 and 2 at 2.99 Å)"}, "lowest_mixture_of_other_formulas": [{"formula": "La5GeS4", "space_group": "I4/m", "share_of_atoms": 0.625, "formation_energy_eV_per_atom": -2.205, "structure_is_from": "Alexandria"}, {"formula": "La3GeS2", "space_group": "Immm", "share_of_atoms": 0.375, "formation_energy_eV_per_atom": -2.019, "structure_is_by_analogy": true}], "energy_above_that_mixture_meV_per_atom": -6}, "notes_on_the_results": {"notes": ["Through its 4 S, La1 shares edges with 4 La, and corners with 12 La (La–S–La 90 to 180°). Through its 5 S, La2 shares edges with 8 La, and corners with 9 La (La–S–La 90 to 180°). That count leaves out Ge.", "Learned potentials relaxed some other structures of this formula and put them higher, and DFT didn't calculate them, so one may still be lower. The nearest is in space group R-3m, and is estimated to lie about 40 meV per atom higher.", "The relaxed crystal is itself among the listed phases, one built by analogy with a form of Ce₄GeS₃.", "No lower state came from starting with parallel spins."]}, "run_times": {"relaxation_and_ground_state": ["The learned potential PET-MAD, first guess at the structure, which DFT may not use (8 atoms): 10 s on 4 vCPUs (AMD EPYC).", "r²SCAN+rVV10 single point, 5 runs (8 atoms): from 8 s (147 k-points, light settings) to 20 s (432 k-points) on 4 vCPUs (AMD EPYC), summing to 70 s.", "r²SCAN+rVV10 relaxation (8 atoms, 200 k-points, 5 steps): 12 s on 16 vCPUs (AMD EPYC).", "r²SCAN+rVV10 single point with band energies (8 atoms, 200 k-points, bands at 112 k-points): 9 s on 16 vCPUs (AMD EPYC).", "Together these used 11 vCPU-minutes."]}}